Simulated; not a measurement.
{"formula": "K2MnVBr6", "space_group": "P2_1/c", "property": "magnetic ordering temperature, exchange couplings and magnons", "method": {"name": "r²SCAN+U+rVV10 (U = 1.7 eV on Mn and 1 eV on V) fit to collinear orders' energies, with a classical Monte Carlo", "program": "The DFT code and UppASD 6.0.2", "known_error": "On oxides and fluorides with a U it was mostly too low, and came within a quarter of the measured ordering temperature for 7 of 9 in our first test but only 1 of 11 in a second, where it gave 0.1 to 2 times the measured one, and it was far too high for a ferromagnetic iodide."}, "notes": ["The couplings are from the energies of collinear orders, with the relaxed crystal held. 21 runs were made, in cells of up to 40 atoms. The k-meshes have 12 to 24 points.", "The Curie–Weiss temperature is much rougher than an ordering temperature, and can have the wrong sign where couplings compete.", "A coupling's neighbours are the number of such pairs that an atom of its first site has, on average.", "With a U the couplings and magnons may still be too strong. Classical spins order too low, which can hide that in the temperature.", "The remaining notes are on the crystal's structure and ground state.", "In our tests on five chlorides and bromides, the gap in r²SCAN with a U was up to 1.5 eV too narrow.", "r²SCAN+U+rVV10 can choose the wrong magnetic order, or give one to a crystal that really has none."], "structure": {"cell": {"a": 7.202, "b": 7.484, "c": 12.653, "beta": 124.64}, "sites": [["K", "4e", 0.2751, 0.0736, 0.7502], ["Mn", "2a", 0, 0, 0], ["V", "2d", 0.5, 0, 0.5], ["Br", "4e", 0.1679, 0.0062, 0.2511], ["Br", "4e", 0.2371, 0.6975, 0.0401], ["Br", "4e", 0.3458, 0.2002, 0.0399]], "relaxed_in": "r²SCAN+U+rVV10 (U = 1.7 eV on Mn and 1 eV on V)", "starting_structure": "a calculated one from the Alexandria database"}, "values": {"curie_temperature_K": 24, "mean_field_temperature_K": 33, "curie_weiss_temperature_K": 29, "model_keeps_the_order": true, "magnon_bandwidth_meV": 9.0, "spin_wave_stiffness_meV_Å2": 19, "exchange_stiffness_pJ_per_m": 0.22, "mean_spins_with_what_they_induce_μB": {"Mn": 5.0, "V": 3.0}, "chief_couplings": [{"pair": "Mn–V", "distance_Å": 5.2, "neighbours": 2, "J_meV": 1.66}, {"pair": "Mn–V", "distance_Å": 5.2, "neighbours": 2, "J_meV": 1.29}, {"pair": "Mn–V", "distance_Å": 5.2, "neighbours": 2, "J_meV": 1.28}, {"pair": "Mn–Mn", "distance_Å": 7.2, "neighbours": 2, "J_meV": -0.13}, {"pair": "V–V", "distance_Å": 7.2, "neighbours": 2, "J_meV": 0.13}, {"pair": "V–V", "distance_Å": 7.35, "neighbours": 4, "J_meV": 0.05}]}, "ground_state": {"method": "r²SCAN+U+rVV10", "program": "dft", "energy_above_hull_meV_per_atom": 32, "magnetic_order": "ferromagnetic"}, "notes_on_the_results": {"notes": ["They are fitted to E = −Σ J e·e over pairs of unit vectors, so a positive J favours parallel spins. There are 7 couplings, out to 7.4 Å, which take in those of longer bonds. Of the couplings, 1 is too small to tell from none, and taken as none. The fit has no separate term for 2 bonds within that reach, the shortest at 7.35 Å, so their couplings are either missing or taken in by others. The fit misses the energies by 0.06 meV per spin, where those energies span 8.6 meV per spin.", "All of one atom's couplings add up to: Mn +8.22, V +8.92 meV.", "In the model this order is stable against every small turn, so no spiral, canting or other order lies lower.", "The magnons are from linear spin-wave theory without anisotropy. Their stiffness is the geometric mean of three principal values that run from 17 to 23 meV Å².", "With the same couplings, quantum spins that all had one S would have mean-field and Curie–Weiss temperatures (S + 1)/S times as large as these classical ones. But the model's moments differ in size, and if the real spins do too, no such factor holds."]}, "run_times": {"this_property": ["r²SCAN+U+rVV10 single point, 21 runs (spin-polarised): from 15 s (20 atoms, 24 k-points) to 49 s (40 atoms, 12 k-points) on 16 vCPUs (Intel Xeon), summing to 9.7 min.", "UppASD, classical Heisenberg Monte Carlo temperature scan with the model's ground state and spin waves (4 spins and 20 couplings per cell, supercells of some thousands of spins): 21 s on 16 vCPUs (AMD EPYC).", "Together these used 2.7 vCPU-hours."]}}